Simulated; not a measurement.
{"material": "amorphous Sc₀.₇B₀.₃O₁.₅ on 4H-SiC", "family": "amorphous insulators on GaN and silicon carbide", "design": {"channel": "4H-SiC", "host": "Sc", "guest": "B", "share": 0.3, "nitrogen": 0}, "what": "one periodic stack of amorphous Sc₀.₇B₀.₃O₁.₅ and 4H-SiC(0001), with two interfaces", "formula": "Sc28B12C120H24O72Si120", "method": "Quenched from the melt with the learned potential PET-MAD, and partly relaxed in r²SCAN with the channel's inner planes held. The barriers use this stack's line-up, HSE06 edges for the channel, and dielectric-dependent PBE0 edges for the vibrating glass. The channel is two mirrored halves, whose backs are capped with hydrogen and face each other across a gap.", "check_against_measurements": {"summary": "Barriers for holes were compared with 18 photoemission values from three groups, mostly of simple oxides on GaN. A change of insulator within one group's values was 0.63 eV off, against 1.03 eV for predicting no change, but among the metal oxides alone it was hardly better than predicting no change. Barriers for electrons failed the same check (1.6 eV off, no better than no change), and oxynitrides, the interface's own dipole and the other properties are unchecked.", "properties": {"barrier for holes": {"bar": "missed, with an error in a change of 0.63 eV, where 0.5 was allowed and predicting no change gives 1.03", "least_change_taken_as_resolved": "0.65 eV"}}, "failed": {"barrier for electrons": "an error in a change of 1.63 eV, against a bar of 0.50 and 1.60 for predicting no change"}}, "known_limit": "Against 12 measured cases on GaN and SiC, ten of this method's conduction edges were within about 0.8 eV, as often high as low. MgO's was about 3 eV too low, and that of an oxide of Al and Ti 1.5 eV too high. So a change in the barrier for electrons between insulators was no better than predicting none.", "caveats": ["By our own rule, a cell is partly crystallised if its cations' strongest Bragg peak is over half a perfect crystal's. Glassy ones have 0.15 to 0.4 of it, and some lie between.", "The hybrid's gaps of these glasses can miss those of real films by about 2 eV either way. Silica's is 9.9 eV against a measured 8.9 (Afanas'ev and Stesmans, 2000), and MgO's barriers on GaN are 2.3 eV for holes and 0.1 for electrons, against a measured 1.2 and 2.8 (Supardan and colleagues, 2019)."], "quench_ps": 13.8, "partly_crystallised": false, "strongest_bragg_peak_of_the_cations": 0.257, "barriers_ev": {"electrons": 1.399, "holes": 2.169}, "r2scan_gap_at_one_k_point_ev": 2.96, "largest_force_left_ev_angstrom": 0.109, "structure_from_learned_potential": {"lattice_angstrom": [[9.228, 5.328, 0.0], [-9.228, 5.328, 0.0], [0.0, 0.0, 44.38]], "sites_fractional": [["Si", 0.9964, 0.5009, 0.6176], ["Si", 0.1641, 0.8339, 0.6144], ["Si", 0.0042, 0.9966, 0.6185], ["Si", 0.1688, 0.3373, 0.6207], ["Si", 0.3301, 0.6701, 0.6193], ["Si", 0.343, 0.1735, 0.6168], ["Si", 0.5, 0.5045, 0.618], ["Si", 0.6659, 0.8325, 0.617], ["Si", 0.5004, 0.9985, 0.617], ["Si", 0.6661, 0.3309, 0.6141], ["Si", 0.8282, 0.6611, 0.6174], ["Si", 0.831, 0.1649, 0.6186], ["C", 0.1645, 0.6669, 0.6031], ["C", 0.3348, 0.0026, 0.6031], ["C", 0.1702, 0.1688, 0.6057], ["C", 0.3321, 0.5028, 0.6046], ["C", 0.4985, 0.8321, 0.6033], ["C", 0.5022, 0.3386, 0.6022], ["C", 0.6659, 0.6669, 0.603], ["C", 0.8373, 0.9999, 0.6045], ["C", 0.6658, 0.1642, 0.6023], ["C", 0.8318, 0.4984, 0.6023], ["C", 0.9958, 0.8298, 0.6027], ["C", 0.0005, 0.3336, 0.605], ["Si", 0.1664, 0.6662, 0.5606], ["Si", 0.334, 0.0009, 0.5604], ["Si", 0.1671, 0.1675, 0.5616], ["Si", 0.3329, 0.5008, 0.5616], ["Si", 0.4994, 0.8326, 0.5609], ["Si", 0.5, 0.3345, 0.5601], ["Si", 0.6663, 0.6666, 0.5607], ["Si", 0.8344, 0.0, 0.5613], ["Si", 0.6666, 0.1658, 0.5603], ["Si", 0.8333, 0.5, 0.5602], ["Si", 0.9984, 0.8326, 0.5604], ["Si", 0.0004, 0.3333, 0.5617], ["C", 0.1667, 0.5, 0.5467], ["C", 0.3333, 0.8333, 0.5467], ["C", 0.1667, 1.0, 0.5467], ["C", 0.3333, 0.3333, 0.5467], ["C", 0.5, 0.6667, 0.5467], ["C", 0.5, 0.1667, 0.5467], ["C", 0.6667, 0.5, 0.5467], ["C", 0.8333, 0.8333, 0.5467], ["C", 0.6667, 1.0, 0.5467], ["C", 0.8333, 0.3333, 0.5467], ["C", 0.0, 0.6667, 0.5467], ["C", 0.0, 0.1667, 0.5467], ["Si", 0.1667, 0.5, 0.504], ["Si", 0.3333, 0.8333, 0.504], ["Si", 0.1667, 1.0, 0.504], ["Si", 0.3333, 0.3333, 0.504], ["Si", 0.5, 0.6667, 0.504], ["Si", 0.5, 0.1667, 0.504], ["Si", 0.6667, 0.5, 0.504], ["Si", 0.8333, 0.8333, 0.504], ["Si", 0.6667, 1.0, 0.504], ["Si", 0.8333, 0.3333, 0.504], ["Si", 0.0, 0.6667, 0.504], ["Si", 0.0, 0.1667, 0.504], ["C", 0.1667, 0.6667, 0.4898], ["C", 0.3333, 0.0, 0.4898], ["C", 0.1667, 0.1667, 0.4898], ["C", 0.3333, 0.5, 0.4898], ["C", 0.5, 0.8333, 0.4898], ["C", 0.5, 0.3333, 0.4898], ["C", 0.6667, 0.6667, 0.4898], ["C", 0.8333, 0.0, 0.4898], ["C", 0.6667, 0.1667, 0.4898], ["C", 0.8333, 0.5, 0.4898], ["C", 0.0, 0.8333, 0.4898], ["C", 0.0, 0.3333, 0.4898], ["Si", 0.1667, 0.6667, 0.4473], ["Si", 0.3333, 0.0, 0.4473], ["Si", 0.1667, 0.1667, 0.4473], ["Si", 0.3333, 0.5, 0.4473], ["Si", 0.5, 0.8333, 0.4473], ["Si", 0.5, 0.3333, 0.4473], ["Si", 0.6667, 0.6667, 0.4473], ["Si", 0.8333, 0.0, 0.4473], ["Si", 0.6667, 0.1667, 0.4473], ["Si", 0.8333, 0.5, 0.4473], ["Si", 0.0, 0.8333, 0.4473], ["Si", 0.0, 0.3333, 0.4473], ["C", 1.0, 0.5, 0.4332], ["C", 0.1667, 0.8333, 0.4332], ["C", 0.0, 0.0, 0.4332], ["C", 0.1667, 0.3333, 0.4332], ["C", 0.3333, 0.6667, 0.4332], ["C", 0.3333, 0.1667, 0.4332], ["C", 0.5, 0.5, 0.4332], ["C", 0.6667, 0.8333, 0.4332], ["C", 0.5, 1.0, 0.4332], ["C", 0.6667, 0.3333, 0.4332], ["C", 0.8333, 0.6667, 0.4332], ["C", 0.8333, 0.1667, 0.4332], ["Si", 1.0, 0.5, 0.3906], ["Si", 0.1667, 0.8333, 0.3906], ["Si", 0.0, 0.0, 0.3906], ["Si", 0.1667, 0.3333, 0.3906], ["Si", 0.3333, 0.6667, 0.3906], ["Si", 0.3333, 0.1667, 0.3906], ["Si", 0.5, 0.5, 0.3906], ["Si", 0.6667, 0.8333, 0.3906], ["Si", 0.5, 1.0, 0.3906], ["Si", 0.6667, 0.3333, 0.3906], ["Si", 0.8333, 0.6667, 0.3906], ["Si", 0.8333, 0.1667, 0.3906], ["C", 0.1667, 0.6667, 0.3763], ["C", 0.3333, 0.0, 0.3763], ["C", 0.1667, 0.1667, 0.3763], ["C", 0.3333, 0.5, 0.3763], ["C", 0.5, 0.8333, 0.3763], ["C", 0.5, 0.3333, 0.3763], ["C", 0.6667, 0.6667, 0.3763], ["C", 0.8333, 0.0, 0.3763], ["C", 0.6667, 0.1667, 0.3763], ["C", 0.8333, 0.5, 0.3763], ["C", 0.0, 0.8333, 0.3763], ["C", 0.0, 0.3333, 0.3763], ["H", 0.1667, 0.6667, 0.3522], ["H", 0.3333, 0.0, 0.3522], ["H", 0.1667, 0.1667, 0.3522], ["H", 0.3333, 0.5, 0.3522], ["H", 0.5, 0.8333, 0.3522], ["H", 0.5, 0.3333, 0.3522], ["H", 0.6667, 0.6667, 0.3522], ["H", 0.8333, 0.0, 0.3522], ["H", 0.6667, 0.1667, 0.3522], ["H", 0.8333, 0.5, 0.3522], ["H", 0.0, 0.8333, 0.3522], ["H", 0.0, 0.3333, 0.3522], ["Si", 0.9986, 0.4985, 0.9997], ["Si", 0.1726, 0.8322, 0.0011], ["Si", 0.003, 0.0037, 0.0013], ["Si", 0.1638, 0.3331, 0.9993], ["Si", 0.333, 0.6685, 0.0025], ["Si", 0.3277, 0.1654, 0.0009], ["Si", 0.5017, 0.5029, 0.9983], ["Si", 0.6644, 0.8338, 0.9983], ["Si", 0.5037, 0.0061, 0.9989], ["Si", 0.6648, 0.3341, 0.0003], ["Si", 0.8369, 0.6711, 0.9983], ["Si", 0.8302, 0.1703, 0.9996], ["C", 0.1655, 0.6651, 0.0153], ["C", 0.3347, 0.0018, 0.0141], ["C", 0.1656, 0.1691, 0.0153], ["C", 0.3343, 0.5006, 0.0131], ["C", 0.5009, 0.8367, 0.0141], ["C", 0.4966, 0.3342, 0.0132], ["C", 0.6682, 0.6686, 0.0131], ["C", 0.8325, 0.0007, 0.0125], ["C", 0.6662, 0.1695, 0.0149], ["C", 0.8327, 0.5027, 0.0135], ["C", 0.004, 0.8352, 0.0132], ["C", 0.9989, 0.3331, 0.0146], ["Si", 0.1661, 0.6662, 0.0573], ["Si", 0.3339, 0.0004, 0.0567], ["Si", 0.1663, 0.1673, 0.0573], ["Si", 0.3337, 0.4998, 0.0564], ["Si", 0.5007, 0.8344, 0.0566], ["Si", 0.4994, 0.3338, 0.0564], ["Si", 0.6668, 0.6668, 0.0561], ["Si", 0.8329, 0.0002, 0.0561], ["Si", 0.6667, 0.1673, 0.0568], ["Si", 0.8332, 0.5005, 0.0563], ["Si", 0.0005, 0.8332, 0.0565], ["Si", 0.9996, 0.3331, 0.0566], ["C", 0.1667, 0.5, 0.0708], ["C", 0.3333, 0.8333, 0.0708], ["C", 0.1667, 1.0, 0.0708], ["C", 0.3333, 0.3333, 0.0708], ["C", 0.5, 0.6667, 0.0708], ["C", 0.5, 0.1667, 0.0708], ["C", 0.6667, 0.5, 0.0708], ["C", 0.8333, 0.8333, 0.0708], ["C", 0.6667, 1.0, 0.0708], ["C", 0.8333, 0.3333, 0.0708], ["C", 0.0, 0.6667, 0.0708], ["C", 0.0, 0.1667, 0.0708], ["Si", 0.1667, 0.5, 0.1135], ["Si", 0.3333, 0.8333, 0.1135], ["Si", 0.1667, 1.0, 0.1135], ["Si", 0.3333, 0.3333, 0.1135], ["Si", 0.5, 0.6667, 0.1135], ["Si", 0.5, 0.1667, 0.1135], ["Si", 0.6667, 0.5, 0.1135], ["Si", 0.8333, 0.8333, 0.1135], ["Si", 0.6667, 1.0, 0.1135], ["Si", 0.8333, 0.3333, 0.1135], ["Si", 0.0, 0.6667, 0.1135], ["Si", 0.0, 0.1667, 0.1135], ["C", 0.1667, 0.6667, 0.1277], ["C", 0.3333, 0.0, 0.1277], ["C", 0.1667, 0.1667, 0.1277], ["C", 0.3333, 0.5, 0.1277], ["C", 0.5, 0.8333, 0.1277], ["C", 0.5, 0.3333, 0.1277], ["C", 0.6667, 0.6667, 0.1277], ["C", 0.8333, 0.0, 0.1277], ["C", 0.6667, 0.1667, 0.1277], ["C", 0.8333, 0.5, 0.1277], ["C", 0.0, 0.8333, 0.1277], ["C", 0.0, 0.3333, 0.1277], ["Si", 0.1667, 0.6667, 0.1702], ["Si", 0.3333, 0.0, 0.1702], ["Si", 0.1667, 0.1667, 0.1702], ["Si", 0.3333, 0.5, 0.1702], ["Si", 0.5, 0.8333, 0.1702], ["Si", 0.5, 0.3333, 0.1702], ["Si", 0.6667, 0.6667, 0.1702], ["Si", 0.8333, 0.0, 0.1702], ["Si", 0.6667, 0.1667, 0.1702], ["Si", 0.8333, 0.5, 0.1702], ["Si", 0.0, 0.8333, 0.1702], ["Si", 0.0, 0.3333, 0.1702], ["C", 1.0, 0.5, 0.1843], ["C", 0.1667, 0.8333, 0.1843], ["C", 0.0, 0.0, 0.1843], ["C", 0.1667, 0.3333, 0.1843], ["C", 0.3333, 0.6667, 0.1843], ["C", 0.3333, 0.1667, 0.1843], ["C", 0.5, 0.5, 0.1843], ["C", 0.6667, 0.8333, 0.1843], ["C", 0.5, 1.0, 0.1843], ["C", 0.6667, 0.3333, 0.1843], ["C", 0.8333, 0.6667, 0.1843], ["C", 0.8333, 0.1667, 0.1843], ["Si", 1.0, 0.5, 0.2269], ["Si", 0.1667, 0.8333, 0.2269], ["Si", 0.0, 0.0, 0.2269], ["Si", 0.1667, 0.3333, 0.2269], ["Si", 0.3333, 0.6667, 0.2269], ["Si", 0.3333, 0.1667, 0.2269], ["Si", 0.5, 0.5, 0.2269], ["Si", 0.6667, 0.8333, 0.2269], ["Si", 0.5, 1.0, 0.2269], ["Si", 0.6667, 0.3333, 0.2269], ["Si", 0.8333, 0.6667, 0.2269], ["Si", 0.8333, 0.1667, 0.2269], ["C", 0.1667, 0.6667, 0.2411], ["C", 0.3333, 0.0, 0.2411], ["C", 0.1667, 0.1667, 0.2411], ["C", 0.3333, 0.5, 0.2411], ["C", 0.5, 0.8333, 0.2411], ["C", 0.5, 0.3333, 0.2411], ["C", 0.6667, 0.6667, 0.2411], ["C", 0.8333, 0.0, 0.2411], ["C", 0.6667, 0.1667, 0.2411], ["C", 0.8333, 0.5, 0.2411], ["C", 0.0, 0.8333, 0.2411], ["C", 0.0, 0.3333, 0.2411], ["H", 0.1667, 0.6667, 0.2653], ["H", 0.3333, 0.0, 0.2653], ["H", 0.1667, 0.1667, 0.2653], ["H", 0.3333, 0.5, 0.2653], ["H", 0.5, 0.8333, 0.2653], ["H", 0.5, 0.3333, 0.2653], ["H", 0.6667, 0.6667, 0.2653], ["H", 0.8333, 0.0, 0.2653], ["H", 0.6667, 0.1667, 0.2653], ["H", 0.8333, 0.5, 0.2653], ["H", 0.0, 0.8333, 0.2653], ["H", 0.0, 0.3333, 0.2653], ["O", 0.8619, 0.9538, 0.8904], ["O", 0.0672, 0.4614, 0.9038], ["O", 0.9838, 0.5066, 0.6541], ["Sc", 0.6483, 0.1794, 0.933], ["O", 0.1799, 0.5503, 0.7823], ["O", 0.1969, 0.693, 0.7094], ["O", 0.6554, 0.3355, 0.9635], ["Sc", 0.6663, 0.9919, 0.6811], ["O", 0.0963, 0.7453, 0.8074], ["O", 0.0317, 0.7941, 0.8998], ["O", 0.4729, 0.077, 0.9037], ["O", 0.9603, 0.3078, 0.8455], ["Sc", 0.7098, 0.6261, 0.7518], ["O", 0.889, 0.6981, 0.7763], ["O", 0.1983, 0.8209, 0.9637], ["O", 0.7081, 0.2836, 0.7521], ["O", 0.1663, 0.9492, 0.6966], ["O", 0.6807, 0.217, 0.8525], ["O", 0.8141, 0.6436, 0.654], ["Sc", 0.2757, 0.9898, 0.7993], ["O", 0.0268, 0.0121, 0.9636], ["Sc", 0.4514, 0.6783, 0.7916], ["Sc", 0.2076, 0.6378, 0.8851], ["O", 0.5422, 0.3284, 0.695], ["O", 0.1072, 0.9769, 0.8349], ["Sc", 0.8684, 0.385, 0.8801], ["B", 0.1863, 0.4232, 0.775], ["O", 0.2715, 0.8592, 0.8671], ["O", 0.1895, 0.101, 0.7798], ["B", 0.4043, 0.6179, 0.856], ["B", 0.402, 0.5773, 0.7252], ["O", 0.6813, 0.677, 0.9101], ["Sc", 0.3661, 0.2774, 0.7636], ["O", 0.512, 0.515, 0.9604], ["B", 0.829, 0.9722, 0.7215], ["O", 0.721, 0.8505, 0.7088], ["Sc", 0.8151, 0.4732, 0.687], ["O", 0.9059, 0.0211, 0.8262], ["B", 0.2704, 0.7556, 0.9509], ["O", 0.4061, 0.8557, 0.7825], ["O", 0.423, 0.1176, 0.7664], ["Sc", 0.8394, 0.1043, 0.8656], ["Sc", 0.2449, 0.7215, 0.753], ["O", 0.3298, 0.6798, 0.9647], ["Sc", 0.691, 0.7786, 0.869], ["O", 0.1361, 0.8412, 0.7596], ["Sc", 0.2563, 0.9405, 0.9094], ["O", 0.742, 0.0691, 0.7705], ["O", 0.1629, 0.851, 0.6516], ["Sc", 0.5153, 0.6749, 0.9342], ["O", 0.6333, 0.9333, 0.861], ["O", 0.0037, 0.4952, 0.9635], ["O", 0.3092, 0.68, 0.6559], ["B", 0.6098, 0.2182, 0.827], ["O", 0.2754, 0.4816, 0.711], ["O", 0.4971, 0.9603, 0.7126], ["O", 0.941, 0.4131, 0.7097], ["Sc", 0.9218, 0.8665, 0.9224], ["Sc", 0.1299, 0.0172, 0.738], ["B", 0.5252, 0.2768, 0.6675], ["O", 0.5116, 0.0192, 0.9627], ["O", 0.1549, 0.323, 0.9628], ["Sc", 0.6944, 0.5112, 0.9361], ["O", 0.8392, 0.1004, 0.7128], ["O", 0.8441, 0.6821, 0.9611], ["O", 0.8201, 0.1817, 0.9631], ["O", 0.6814, 0.3163, 0.8045], ["Sc", 0.884, 0.2617, 0.7428], ["O", 0.7262, 0.3941, 0.9077], ["Sc", 0.4964, 0.0108, 0.864], ["O", 0.2669, 0.2219, 0.7242], ["Sc", 0.3225, 0.861, 0.6843], ["O", 0.8649, 0.7932, 0.8438], ["O", 0.5164, 0.6495, 0.8372], ["O", 0.0304, 0.9817, 0.6556], ["Sc", 0.8202, 0.9549, 0.7844], ["B", 0.1131, 0.9296, 0.6687], ["Sc", 0.0, 0.3351, 0.9397], ["O", 0.6515, 0.8247, 0.9614], ["O", 0.9201, 0.9656, 0.7428], ["B", 0.1655, 0.0869, 0.9495], ["O", 0.2934, 0.7725, 0.9212], ["B", 0.0298, 0.755, 0.7816], ["O", 0.2696, 0.5788, 0.844], ["Sc", 0.6735, 0.6711, 0.6824], ["O", 0.1826, 0.3518, 0.6576], ["O", 0.2963, 0.1495, 0.964], ["Sc", 0.3528, 0.3598, 0.6894], ["Sc", 0.5463, 0.0357, 0.7555], ["O", 0.654, 0.753, 0.7791], ["O", 0.4649, 0.109, 0.8259], ["O", 0.1539, 0.057, 0.9199], ["Sc", 0.1333, 0.5076, 0.6846], ["O", 0.5955, 0.4201, 0.768], ["O", 0.42, 0.6437, 0.8869], ["Sc", 0.0501, 0.779, 0.8542], ["O", 0.6541, 0.3203, 0.6516], ["O", 0.0137, 0.5758, 0.8573], ["B", 0.9638, 0.937, 0.8351], ["O", 0.0603, 0.3071, 0.767], ["O", 0.5031, 0.5089, 0.655], ["B", 0.6563, 0.3345, 0.7742], ["O", 0.8075, 0.1486, 0.6543], ["O", 0.3841, 0.2002, 0.6544], ["O", 0.4117, 0.6778, 0.7448], ["O", 0.8232, 0.2029, 0.9044], ["O", 0.5166, 0.5566, 0.718], ["O", 0.7887, 0.6131, 0.7115], ["Sc", 0.0684, 0.4866, 0.8246], ["O", 0.6606, 0.8274, 0.6538], ["O", 0.496, 0.9898, 0.6538], ["O", 0.3212, 0.4392, 0.7798]]}, "structure_after_r2scan": {"lattice_angstrom": [[9.228, 5.328, 0.0], [-9.228, 5.328, 0.0], [0.0, 0.0, 44.38]], "sites_fractional": [["Si", 0.9961, 0.4998, 0.6175], ["Si", 0.1642, 0.8331, 0.6145], ["Si", 0.0044, 0.9958, 0.6186], ["Si", 0.1681, 0.3359, 0.6203], ["Si", 0.3298, 0.6691, 0.6193], ["Si", 0.3422, 0.172, 0.6168], ["Si", 0.4998, 0.5034, 0.6179], ["Si", 0.6659, 0.8314, 0.617], ["Si", 0.5002, 0.9975, 0.617], ["Si", 0.6656, 0.3298, 0.6143], ["Si", 0.8288, 0.6607, 0.6174], ["Si", 0.8305, 0.1638, 0.6185], ["C", 0.1644, 0.6662, 0.6032], ["C", 0.3344, 0.0015, 0.6032], ["C", 0.1698, 0.1679, 0.6057], ["C", 0.3321, 0.502, 0.6047], ["C", 0.4987, 0.8313, 0.6034], ["C", 0.5019, 0.3374, 0.6023], ["C", 0.666, 0.666, 0.6031], ["C", 0.8372, 0.999, 0.6046], ["C", 0.6654, 0.1637, 0.6024], ["C", 0.8314, 0.4975, 0.6025], ["C", 0.9961, 0.8292, 0.6028], ["C", 0.9999, 0.3326, 0.605], ["Si", 0.1664, 0.6661, 0.5607], ["Si", 0.334, 0.0007, 0.5605], ["Si", 0.1671, 0.1672, 0.5616], ["Si", 0.333, 0.5008, 0.5616], ["Si", 0.4994, 0.8324, 0.561], ["Si", 0.5001, 0.3344, 0.5602], ["Si", 0.6663, 0.6664, 0.5607], ["Si", 0.8346, 0.9998, 0.5614], ["Si", 0.6665, 0.1657, 0.5604], ["Si", 0.8332, 0.4997, 0.5603], ["Si", 0.9983, 0.8323, 0.5605], ["Si", 0.0002, 0.3331, 0.5617], ["C", 0.1667, 0.5, 0.5467], ["C", 0.3333, 0.8333, 0.5467], ["C", 0.1667, 1.0, 0.5467], ["C", 0.3333, 0.3333, 0.5467], ["C", 0.5, 0.6667, 0.5467], ["C", 0.5, 0.1667, 0.5467], ["C", 0.6667, 0.5, 0.5467], ["C", 0.8333, 0.8333, 0.5467], ["C", 0.6667, 1.0, 0.5467], ["C", 0.8333, 0.3333, 0.5467], ["C", 0.0, 0.6667, 0.5467], ["C", 0.0, 0.1667, 0.5467], ["Si", 0.1667, 0.5, 0.504], ["Si", 0.3333, 0.8333, 0.504], ["Si", 0.1667, 1.0, 0.504], ["Si", 0.3333, 0.3333, 0.504], ["Si", 0.5, 0.6667, 0.504], ["Si", 0.5, 0.1667, 0.504], ["Si", 0.6667, 0.5, 0.504], ["Si", 0.8333, 0.8333, 0.504], ["Si", 0.6667, 1.0, 0.504], ["Si", 0.8333, 0.3333, 0.504], ["Si", 0.0, 0.6667, 0.504], ["Si", 0.0, 0.1667, 0.504], ["C", 0.1667, 0.6667, 0.4898], ["C", 0.3333, 0.0, 0.4898], ["C", 0.1667, 0.1667, 0.4898], ["C", 0.3333, 0.5, 0.4898], ["C", 0.5, 0.8333, 0.4898], ["C", 0.5, 0.3333, 0.4898], ["C", 0.6667, 0.6667, 0.4898], ["C", 0.8333, 0.0, 0.4898], ["C", 0.6667, 0.1667, 0.4898], ["C", 0.8333, 0.5, 0.4898], ["C", 0.0, 0.8333, 0.4898], ["C", 0.0, 0.3333, 0.4898], ["Si", 0.1667, 0.6667, 0.4473], ["Si", 0.3333, 0.0, 0.4473], ["Si", 0.1667, 0.1667, 0.4473], ["Si", 0.3333, 0.5, 0.4473], ["Si", 0.5, 0.8333, 0.4473], ["Si", 0.5, 0.3333, 0.4473], ["Si", 0.6667, 0.6667, 0.4473], ["Si", 0.8333, 0.0, 0.4473], ["Si", 0.6667, 0.1667, 0.4473], ["Si", 0.8333, 0.5, 0.4473], ["Si", 0.0, 0.8333, 0.4473], ["Si", 0.0, 0.3333, 0.4473], ["C", 1.0, 0.5, 0.4332], ["C", 0.1667, 0.8333, 0.4332], ["C", 0.0, 0.0, 0.4332], ["C", 0.1667, 0.3333, 0.4332], ["C", 0.3333, 0.6667, 0.4332], ["C", 0.3333, 0.1667, 0.4332], ["C", 0.5, 0.5, 0.4332], ["C", 0.6667, 0.8333, 0.4332], ["C", 0.5, 1.0, 0.4332], ["C", 0.6667, 0.3333, 0.4332], ["C", 0.8333, 0.6667, 0.4332], ["C", 0.8333, 0.1667, 0.4332], ["Si", 1.0, 0.5, 0.3906], ["Si", 0.1667, 0.8333, 0.3906], ["Si", 0.0, 0.0, 0.3906], ["Si", 0.1667, 0.3333, 0.3906], ["Si", 0.3333, 0.6667, 0.3906], ["Si", 0.3333, 0.1667, 0.3906], ["Si", 0.5, 0.5, 0.3906], ["Si", 0.6667, 0.8333, 0.3906], ["Si", 0.5, 1.0, 0.3906], ["Si", 0.6667, 0.3333, 0.3906], ["Si", 0.8333, 0.6667, 0.3906], ["Si", 0.8333, 0.1667, 0.3906], ["C", 0.1667, 0.6667, 0.3763], ["C", 0.3333, 0.0, 0.3763], ["C", 0.1667, 0.1667, 0.3763], ["C", 0.3333, 0.5, 0.3763], ["C", 0.5, 0.8333, 0.3763], ["C", 0.5, 0.3333, 0.3763], ["C", 0.6667, 0.6667, 0.3763], ["C", 0.8333, 0.0, 0.3763], ["C", 0.6667, 0.1667, 0.3763], ["C", 0.8333, 0.5, 0.3763], ["C", 0.0, 0.8333, 0.3763], ["C", 0.0, 0.3333, 0.3763], ["H", 0.1667, 0.6667, 0.3522], ["H", 0.3333, 0.0, 0.3522], ["H", 0.1667, 0.1667, 0.3522], ["H", 0.3333, 0.5, 0.3522], ["H", 0.5, 0.8333, 0.3522], ["H", 0.5, 0.3333, 0.3522], ["H", 0.6667, 0.6667, 0.3522], ["H", 0.8333, 0.0, 0.3522], ["H", 0.6667, 0.1667, 0.3522], ["H", 0.8333, 0.5, 0.3522], ["H", 0.0, 0.8333, 0.3522], ["H", 0.0, 0.3333, 0.3522], ["Si", 0.9988, 0.4971, 0.9997], ["Si", 0.1725, 0.8309, 0.0011], ["Si", 0.0029, 0.0022, 0.0013], ["Si", 0.1641, 0.3314, 0.9996], ["Si", 0.3332, 0.6673, 0.0026], ["Si", 0.3275, 0.1635, 0.001], ["Si", 0.5017, 0.5013, 0.9987], ["Si", 0.6645, 0.8321, 0.9986], ["Si", 0.5033, 0.0043, 0.999], ["Si", 0.6644, 0.3322, 0.0004], ["Si", 0.8368, 0.6694, 0.9985], ["Si", 0.8301, 0.1686, 0.9998], ["C", 0.1653, 0.6638, 0.0153], ["C", 0.3346, 0.0005, 0.0142], ["C", 0.1656, 0.1676, 0.0154], ["C", 0.3343, 0.4996, 0.0132], ["C", 0.5009, 0.8352, 0.0141], ["C", 0.4965, 0.3325, 0.0132], ["C", 0.6684, 0.6673, 0.0132], ["C", 0.8327, 0.9995, 0.0126], ["C", 0.6661, 0.1681, 0.0149], ["C", 0.8328, 0.5012, 0.0134], ["C", 0.0039, 0.8339, 0.0132], ["C", 0.999, 0.3319, 0.0146], ["Si", 0.166, 0.6658, 0.0573], ["Si", 0.3339, 0.0001, 0.0567], ["Si", 0.1662, 0.167, 0.0572], ["Si", 0.3336, 0.4996, 0.0564], ["Si", 0.5007, 0.8342, 0.0566], ["Si", 0.4992, 0.3333, 0.0564], ["Si", 0.6668, 0.6665, 0.0561], ["Si", 0.833, 0.9999, 0.0561], ["Si", 0.6666, 0.167, 0.0568], ["Si", 0.8332, 0.5001, 0.0562], ["Si", 0.0006, 0.833, 0.0565], ["Si", 0.9995, 0.3329, 0.0566], ["C", 0.1667, 0.5, 0.0708], ["C", 0.3333, 0.8333, 0.0708], ["C", 0.1667, 1.0, 0.0708], ["C", 0.3333, 0.3333, 0.0708], ["C", 0.5, 0.6667, 0.0708], ["C", 0.5, 0.1667, 0.0708], ["C", 0.6667, 0.5, 0.0708], ["C", 0.8333, 0.8333, 0.0708], ["C", 0.6667, 1.0, 0.0708], ["C", 0.8333, 0.3333, 0.0708], ["C", 0.0, 0.6667, 0.0708], ["C", 0.0, 0.1667, 0.0708], ["Si", 0.1667, 0.5, 0.1135], ["Si", 0.3333, 0.8333, 0.1135], ["Si", 0.1667, 1.0, 0.1135], ["Si", 0.3333, 0.3333, 0.1135], ["Si", 0.5, 0.6667, 0.1135], ["Si", 0.5, 0.1667, 0.1135], ["Si", 0.6667, 0.5, 0.1135], ["Si", 0.8333, 0.8333, 0.1135], ["Si", 0.6667, 1.0, 0.1135], ["Si", 0.8333, 0.3333, 0.1135], ["Si", 0.0, 0.6667, 0.1135], ["Si", 0.0, 0.1667, 0.1135], ["C", 0.1667, 0.6667, 0.1277], ["C", 0.3333, 0.0, 0.1277], ["C", 0.1667, 0.1667, 0.1277], ["C", 0.3333, 0.5, 0.1277], ["C", 0.5, 0.8333, 0.1277], ["C", 0.5, 0.3333, 0.1277], ["C", 0.6667, 0.6667, 0.1277], ["C", 0.8333, 0.0, 0.1277], ["C", 0.6667, 0.1667, 0.1277], ["C", 0.8333, 0.5, 0.1277], ["C", 0.0, 0.8333, 0.1277], ["C", 0.0, 0.3333, 0.1277], ["Si", 0.1667, 0.6667, 0.1702], ["Si", 0.3333, 0.0, 0.1702], ["Si", 0.1667, 0.1667, 0.1702], ["Si", 0.3333, 0.5, 0.1702], ["Si", 0.5, 0.8333, 0.1702], ["Si", 0.5, 0.3333, 0.1702], ["Si", 0.6667, 0.6667, 0.1702], ["Si", 0.8333, 0.0, 0.1702], ["Si", 0.6667, 0.1667, 0.1702], ["Si", 0.8333, 0.5, 0.1702], ["Si", 0.0, 0.8333, 0.1702], ["Si", 0.0, 0.3333, 0.1702], ["C", 1.0, 0.5, 0.1843], ["C", 0.1667, 0.8333, 0.1843], ["C", 0.0, 0.0, 0.1843], ["C", 0.1667, 0.3333, 0.1843], ["C", 0.3333, 0.6667, 0.1843], ["C", 0.3333, 0.1667, 0.1843], ["C", 0.5, 0.5, 0.1843], ["C", 0.6667, 0.8333, 0.1843], ["C", 0.5, 1.0, 0.1843], ["C", 0.6667, 0.3333, 0.1843], ["C", 0.8333, 0.6667, 0.1843], ["C", 0.8333, 0.1667, 0.1843], ["Si", 1.0, 0.5, 0.2269], ["Si", 0.1667, 0.8333, 0.2269], ["Si", 0.0, 0.0, 0.2269], ["Si", 0.1667, 0.3333, 0.2269], ["Si", 0.3333, 0.6667, 0.2269], ["Si", 0.3333, 0.1667, 0.2269], ["Si", 0.5, 0.5, 0.2269], ["Si", 0.6667, 0.8333, 0.2269], ["Si", 0.5, 1.0, 0.2269], ["Si", 0.6667, 0.3333, 0.2269], ["Si", 0.8333, 0.6667, 0.2269], ["Si", 0.8333, 0.1667, 0.2269], ["C", 0.1667, 0.6667, 0.2411], ["C", 0.3333, 0.0, 0.2411], ["C", 0.1667, 0.1667, 0.2411], ["C", 0.3333, 0.5, 0.2411], ["C", 0.5, 0.8333, 0.2411], ["C", 0.5, 0.3333, 0.2411], ["C", 0.6667, 0.6667, 0.2411], ["C", 0.8333, 0.0, 0.2411], ["C", 0.6667, 0.1667, 0.2411], ["C", 0.8333, 0.5, 0.2411], ["C", 0.0, 0.8333, 0.2411], ["C", 0.0, 0.3333, 0.2411], ["H", 0.1667, 0.6667, 0.2653], ["H", 0.3333, 0.0, 0.2653], ["H", 0.1667, 0.1667, 0.2653], ["H", 0.3333, 0.5, 0.2653], ["H", 0.5, 0.8333, 0.2653], ["H", 0.5, 0.3333, 0.2653], ["H", 0.6667, 0.6667, 0.2653], ["H", 0.8333, 0.0, 0.2653], ["H", 0.6667, 0.1667, 0.2653], ["H", 0.8333, 0.5, 0.2653], ["H", 0.0, 0.8333, 0.2653], ["H", 0.0, 0.3333, 0.2653], ["O", 0.8617, 0.9479, 0.8902], ["O", 0.0727, 0.4481, 0.9035], ["O", 0.9845, 0.5049, 0.6542], ["Sc", 0.6497, 0.1743, 0.9334], ["O", 0.1863, 0.5391, 0.7824], ["O", 0.195, 0.6903, 0.7101], ["O", 0.655, 0.3321, 0.9636], ["Sc", 0.666, 0.989, 0.6803], ["O", 0.0378, 0.6661, 0.8046], ["O", 0.0303, 0.7906, 0.8998], ["O", 0.4731, 0.0688, 0.9038], ["O", 0.956, 0.3031, 0.8441], ["Sc", 0.7039, 0.6219, 0.7511], ["O", 0.8842, 0.7341, 0.7768], ["O", 0.198, 0.8177, 0.9637], ["O", 0.7162, 0.2774, 0.7531], ["O", 0.1592, 0.9395, 0.6974], ["O", 0.6776, 0.214, 0.8537], ["O", 0.8153, 0.6431, 0.6542], ["Sc", 0.2881, 0.9987, 0.7973], ["O", 0.0266, 0.0102, 0.9636], ["Sc", 0.4427, 0.6677, 0.7916], ["Sc", 0.2096, 0.626, 0.8853], ["O", 0.5392, 0.3245, 0.6956], ["O", 0.0967, 0.942, 0.8282], ["Sc", 0.8695, 0.3766, 0.8802], ["B", 0.1927, 0.4136, 0.7739], ["O", 0.2696, 0.8545, 0.8669], ["O", 0.2067, 0.113, 0.7785], ["B", 0.4057, 0.6147, 0.8552], ["B", 0.4004, 0.5741, 0.7252], ["O", 0.683, 0.6739, 0.9108], ["Sc", 0.38, 0.2798, 0.7598], ["O", 0.5129, 0.5127, 0.9608], ["B", 0.831, 0.9708, 0.7206], ["O", 0.7234, 0.8452, 0.7091], ["Sc", 0.8175, 0.471, 0.6865], ["O", 0.9025, 0.0016, 0.8252], ["B", 0.2669, 0.7491, 0.951], ["O", 0.3981, 0.8491, 0.7829], ["O", 0.43, 0.1134, 0.7641], ["Sc", 0.8421, 0.0982, 0.8649], ["Sc", 0.2344, 0.7108, 0.7541], ["O", 0.3301, 0.677, 0.9647], ["Sc", 0.6888, 0.7724, 0.8695], ["O", 0.1342, 0.837, 0.7647], ["Sc", 0.2566, 0.9353, 0.9095], ["O", 0.7456, 0.0557, 0.7693], ["O", 0.1628, 0.8484, 0.6519], ["Sc", 0.5176, 0.6717, 0.935], ["O", 0.6351, 0.9309, 0.8612], ["O", 0.0052, 0.4927, 0.9634], ["O", 0.309, 0.6783, 0.6561], ["B", 0.6119, 0.2152, 0.8274], ["O", 0.277, 0.479, 0.71], ["O", 0.4989, 0.9537, 0.7123], ["O", 0.9422, 0.4105, 0.7099], ["Sc", 0.9203, 0.8617, 0.9228], ["Sc", 0.132, 0.0146, 0.7382], ["B", 0.5239, 0.2746, 0.6679], ["O", 0.5113, 0.0157, 0.9628], ["O", 0.1552, 0.3198, 0.9631], ["Sc", 0.6958, 0.507, 0.9364], ["O", 0.8374, 0.0965, 0.7114], ["O", 0.8438, 0.6787, 0.9612], ["O", 0.8204, 0.1785, 0.9632], ["O", 0.6857, 0.3116, 0.8049], ["Sc", 0.8883, 0.2541, 0.7424], ["O", 0.7318, 0.3912, 0.9083], ["Sc", 0.4962, 0.0055, 0.8639], ["O", 0.2656, 0.2153, 0.7221], ["Sc", 0.3229, 0.8563, 0.6841], ["O", 0.8614, 0.7779, 0.8453], ["O", 0.5182, 0.6476, 0.8364], ["O", 0.0311, 0.9803, 0.6559], ["Sc", 0.8197, 0.9343, 0.7829], ["B", 0.1109, 0.9251, 0.669], ["Sc", 0.0009, 0.3302, 0.9402], ["O", 0.6525, 0.8218, 0.9617], ["O", 0.927, 0.9713, 0.7414], ["B", 0.1656, 0.0834, 0.9495], ["O", 0.2859, 0.7628, 0.9211], ["B", 0.0114, 0.7408, 0.7829], ["O", 0.2702, 0.5741, 0.8432], ["Sc", 0.674, 0.6678, 0.6821], ["O", 0.1806, 0.3487, 0.6573], ["O", 0.2958, 0.1459, 0.9641], ["Sc", 0.3461, 0.3539, 0.6876], ["Sc", 0.5499, 0.0229, 0.7552], ["O", 0.6415, 0.7426, 0.7778], ["O", 0.4671, 0.1064, 0.8255], ["O", 0.1548, 0.0525, 0.92], ["Sc", 0.133, 0.5057, 0.6845], ["O", 0.6069, 0.4178, 0.7679], ["O", 0.4234, 0.6396, 0.8862], ["Sc", 0.0464, 0.7647, 0.8553], ["O", 0.653, 0.3196, 0.652], ["O", 0.0193, 0.5692, 0.8597], ["B", 0.9567, 0.9129, 0.8327], ["O", 0.0684, 0.2995, 0.7648], ["O", 0.503, 0.5065, 0.6552], ["B", 0.6654, 0.3308, 0.7746], ["O", 0.8071, 0.1482, 0.6543], ["O", 0.3827, 0.1987, 0.6546], ["O", 0.4045, 0.6734, 0.7445], ["O", 0.8231, 0.1948, 0.9041], ["O", 0.5165, 0.5533, 0.7193], ["O", 0.7881, 0.6075, 0.7117], ["Sc", 0.0635, 0.4872, 0.8233], ["O", 0.6607, 0.8243, 0.6538], ["O", 0.4958, 0.9885, 0.6539], ["O", 0.3294, 0.4328, 0.778]]}, "definitions": "The barrier for holes is the channel's valence edge less the insulator's, and that for electrons is the insulator's conduction edge less the channel's. By our own rule, the glass's valence edge passes over one filled level for every 20 anions, which in oxides usually puts it 0.2 to 0.7 eV under the highest, and with nitrogen can put it further. Its conduction edge passes over up to as many empty levels that are spread over fewer than ten atoms.", "run_times": ["r²SCAN and HSE06 on the channel's crystal (8 atoms): 8 s on 16 vCPUs (Intel Xeon).", "melt, quench and vibrations of the glass with PET-MAD, 6 runs (115 atoms): 2,569 to 2,787 s each on 4 vCPUs (AMD EPYC).", "r²SCAN relaxation of the glass in the DFT code, 6 runs (115 atoms): 345 to 690 s each on 16 vCPUs (Intel Xeon).", "levels of the glass in the DFT code, once with HSE06 and twice with dielectric-dependent PBE0, 6 runs (115 atoms): 360 to 663 s each on 16 vCPUs (Intel Xeon).", "melt and quench of the insulator on the channel with PET-MAD, 10 runs (280 atoms): 1,149 to 1,436 s each on 16 vCPUs (AMD EPYC).", "r²SCAN relaxation of the stack in the DFT code, 10 runs (376 atoms): 237 to 563 s each on 16 vCPUs (Intel Xeon)."]}